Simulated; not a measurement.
{"property": "core-level binding energies and their shifts (XPS)", "surface": "amorphous Si₂N₂O with 1.7 NH₂, 3.4 OH and 3.4 NH per nm²", "species": "AlMe3 (trimethylaluminium), adsorbed whole. Its Al is bonded to 1 O of the surface.", "structure_from": "r²SCAN+rVV10 in our DFT code relaxed it, after a search with a learned potential. It's the lowest structure found in which the adsorbate stays whole, and its reactions, which may lead lower, weren't searched for. In that functional it lies at -1.43 eV from the clean slab and the free adsorbate.", "series": ["Core levels after adsorption of the methylaluminium chlorides on amorphous Si₂N₂O with 1.7 NH₂, 3.4 OH and 3.4 NH per nm², changing the number of Cl", "Core levels after adsorption of compounds of Al on amorphous Si₂N₂O with 1.7 NH₂, 3.4 OH and 3.4 NH per nm², changing the ligands", "Core levels after adsorption of the compounds MMe3 on amorphous Si₂N₂O with 1.7 NH₂, 3.4 OH and 3.4 NH per nm², changing the central atom M"], "slab": "The slab was cut from a glass that learned NEP potentials quenched from the melt, and that r²SCAN+rVV10 relaxed to zero stress. Its lower part is held, and the cut bonds there are capped with H. The learned PET-MAD-S 1.6 annealed both the glass and the slab's top, and r²SCAN+rVV10 then chose among several forms. Here its cell has 38 N, 18 O, 35 Si, 33 H, Al and 3 C in all, on 1.18 nm², which makes 0.85 of the added species per nm². This is one patch of 1.2 nm² of one glass, whose sites differ from each other and from other patches'. Its top has tetrahedra that share an edge, which may be unusually reactive. The clean face is metastable, as a rearranged form of a slab of 115 atoms lies about 2.6 eV lower in r²SCAN+rVV10.", "definition": "A binding energy is the energy that takes one electron out of that atom's core shell, with the other electrons relaxed and the nuclei held, as in the main line of an X-ray photoelectron spectrum (XPS). It counts from the clean face's vacuum level, with the substrate's own lines held where they are on the clean face, as spectra are aligned in practice. A measured spectrum counts from the sample's Fermi level, and so lies several eV lower, so it's the distances between the lines here, the substrate's included, that compare with one. A shift is this line less the other, so that a positive one is a higher binding energy. Its initial-state part is the change in the depth of the shell's Kohn–Sham level without a hole, and its final-state part is the rest, which is negative where the hole is better screened. Satellites, multiplets and vibrations are left out.", "method": "Plane-wave PAW DFT in VASP 6.6.1, in r²SCAN, HSE06 and PBEsol, all on that one structure, with a cutoff of 450 eV, real-space projectors, Gaussian smearing of 0.05 eV, the Γ point, and the Coulomb kernel cut off across the vacuum. The PAW files are N_GW, O, Si_GW, H, Al_GW and C. Each energy is the difference of two self-consistent total energies, with and without the hole (ΔSCF). The hole is spherical and has no spin, and the rest of the core is frozen. The runs have no spin. The electron leaves the slab. Our own classical correction turns the thin slab, with a hole in every cell, into a thick solid with one hole. It treats the hole as a charge in a layered dielectric (after Komsa and Pasquarello, Phys. Rev. Lett. 110, 095505, 2013), whose permittivity is the slab's own answer to a field in r²SCAN. With a hole the bands' fillings are held, with few or no empty bands, so VASP's warnings of too few bands and of their order are expected. The energy is minimised until a step gains under 3 meV, or for at most 16 steps (twice, if those still gain over 30), in PBEsol from the ground state's orbitals, and then in each other functional from the last one's. That aims at the state which grows out of the ground state, though where the hole pulls an empty level down, electrons can drift into it. Charges are Bader's, from critic2, and count the hole's own. They're only a rough guide to a shift, since a hole makes its atom's basin swell, and the border between two atoms of one element moves easily. So a species' gain of Bader electrons overstates what the hole draws from the slab, most of all where its atom is bonded to the surface. A bond here is a distance within about 0.4 Å of the sum of two covalent radii.", "scale": "The calculation gives only differences, so each functional is made to match one measured line of each element, which no shift depends on: Al 2p3/2 at 72.7 eV from the Fermi level in aluminium (as given by Preobrajenski et al., 2021), with HSE06 made to match r²SCAN on AlCl3 gas instead; C 1s at 290.84 eV in CH4 gas (as given by Wang and Chong, 2025); O 1s at 539.9 eV in H2O gas (as given by Ozaki et al., 2016); N 1s at 405.52 eV in NH3 gas (as given by Jana and Herbert, 2023); Si 2p3/2 at 107.1 eV in SiH4 gas (our estimate from the 107.3 eV that Ozaki et al., 2016 give for Si 2p, which we take for the doublet's centre). ", "known_errors": "Our lab check was on OH, water and small molecules on oxides, half of them on TiO₂. r²SCAN missed 14 measured shifts between two lines of one element in one sample by 0.30 eV on average, or 11% of their mean size (HSE06 by 0.31 eV and PBEsol by 0.29 eV), and by 1.1 at most, and had the right sign in 14 of the 14 of 0.2 eV or more. It missed 4 distances between lines of unlike elements by 0.34 eV on average, or 0.16% (HSE06 by 0.26 eV and PBEsol by 0.53 eV), and by 0.5 at most. That met our own marks. It had no case like this one, with such a species on this sort of substrate, so these values' errors may be larger. The scale of Al is set in a metallic crystal, and carries over to other materials less well. On such scales r²SCAN's binding energies of gases were off from measurements by -0.1 to +0.1 eV for Sn, -1.2 to -0.3 eV for Ti, -1.1 to -0.3 eV for Cr, +0.3 to +0.4 eV for Fe and +0.2 to +0.9 eV for Co (at most 0.3%), and no other element was tested. A distance between such a line and another element's has that error too, and shifts between like compounds should be surer. On the molecules by which we chose the PAW files, r²SCAN's shifts differed on average from those of all-electron PySCF, whose whole core relaxes, by 0.15 eV for Al (6%; 6 molecules; 0.09 eV in the final-state part alone), 0.05 eV for C (1%; 10 molecules; 0.03 eV in the final-state part alone), 0.03 eV for O (2%; 8 molecules; 0.05 eV in the final-state part alone), 0.04 eV for N (1%; 8 molecules; 0.02 eV in the final-state part alone) and 0.18 eV for Si (7%; 6 molecules; 0.11 eV in the final-state part alone). In tests on a few insulators and semiconductors, a line moved by 0.03 eV on average and 0.16 at most with the holes twice as far apart, at the same coverage (21 holes, in PBEsol); by 0.03 eV on average and 0.10 at most with a thicker slab (9 holes, in PBEsol); by 0.01 eV on average and 0.08 at most with a finer k-mesh (15 holes, in PBEsol); by 0.03 eV on average and 0.13 at most with a cutoff of 600 eV and exact projectors (9 holes, in r²SCAN). Between our thin slabs of one compound, the distance of the substrate's own lines from each other varies by up to about 0.4 eV (0.7 in SrTiO₃). No shift of a surface species from a free molecule was checked against measurements, and such a one also has the error of the face's vacuum level. The lines are for this coverage, and include the field of the species in the other cells. In three PBEsol tests outside metals, a quarter of the coverage moved a line by 0.14 to 0.37 eV, or 14 to 27% of the species' change to the vacuum level. A line also depends on its structure: bonds 0.02 Å shorter moved one molecule's Hf 4f by 0.22 eV.", "substrate": {"about": "Its own lines are of a hole on one atom near the clean slab's middle, which is only 5 Å under its outermost atoms, moved by their initial-state shifts to the mean of that element's atoms there.", "binding_energy_eV": {"Si 2p3/2": {"r²SCAN": 106.66, "HSE06": 106.7, "PBEsol": 106.46}, "N 1s": {"r²SCAN": 402.2, "HSE06": 402.26, "PBEsol": 402.29}, "O 1s": {"r²SCAN": 536.35, "HSE06": 536.32, "PBEsol": 536.35}}, "standard_deviation_of_those_atoms'_levels_in_r²SCAN_eV": {"Si": 0.25, "N": 0.28, "O": 0.31}, "electronic_permittivity_in_the_slab's_middle_in_r²SCAN": 3.4, "change_of_the_vacuum_level_from_the_clean_face's_in_r²SCAN_eV": 0.64}, "lines": [{"line": "Al 2p3/2", "atom": "Al1", "which_is": "Al in AlMe3, bonded to 3 C, and to O of the surface", "atoms_like_it_with_itself": 1, "bond_lengths_ang": {"C": [1.97, 1.98, 1.98], "surface O": [1.96]}, "height_over_the_clean_face's_outermost_heavy_atom_ang": 0.7, "binding_energy_eV": {"r²SCAN": 77.19, "HSE06": 77.11, "PBEsol": 77.09}, "shifts": [{"from": "free AlMe3's Al bonded to 3 C", "eV": {"r²SCAN": -2.15, "HSE06": -2.19, "PBEsol": -2.22}, "initial-state_part_in_r²SCAN_eV": -1.01, "final-state_part_in_r²SCAN_eV": -1.14}], "in_r²SCAN": {"bader_charge_without_and_with_the_hole_e": [2.32, 2.43], "species'_gain_of_bader_electrons_with_the_hole": 0.15, "correction_for_the_hole's_images_already_included_eV": 2.95}}, {"line": "C 1s", "atom": "C2", "which_is": "C in AlMe3, bonded to 3 H and Al", "atoms_like_it_with_itself": 3, "bond_lengths_ang": {"H": [1.09, 1.1, 1.1], "Al": [1.98]}, "height_over_the_clean_face's_outermost_heavy_atom_ang": 0.7, "binding_energy_eV": {"r²SCAN": 287.87, "HSE06": 287.89, "PBEsol": 287.94}, "shifts": [{"from": "free AlMe3's C bonded to 3 H and Al", "eV": {"r²SCAN": -1.58, "HSE06": -1.59, "PBEsol": -1.6}, "initial-state_part_in_r²SCAN_eV": -0.59, "final-state_part_in_r²SCAN_eV": -0.99}], "in_r²SCAN": {"bader_charge_without_and_with_the_hole_e": [-0.6, -1.35], "species'_gain_of_bader_electrons_with_the_hole": 0.09, "range_of_the_like_atoms'_initial-state_shifts_from_this_one_eV": [-0.26, 0.02], "correction_for_the_hole's_images_already_included_eV": 2.93}}, {"line": "O 1s", "atom": "O3", "which_is": "surface O bonded to H and Si, and to Al of the species", "atoms_like_it_with_itself": 1, "bond_lengths_ang": {"H": [1.0], "Si": [1.69], "species Al": [1.96]}, "hydrogen_bonds": ["donated to N, 1.92 Å from the H"], "height_over_the_clean_face's_outermost_heavy_atom_ang": -0.9, "binding_energy_eV": {"r²SCAN": 537.74, "HSE06": 537.7, "PBEsol": 537.63}, "shifts": [{"from": "the substrate's own line", "eV": {"r²SCAN": 1.39, "HSE06": 1.38, "PBEsol": 1.29}, "initial-state_part_in_r²SCAN_eV": 0.98, "final-state_part_in_r²SCAN_eV": 0.41}], "in_r²SCAN": {"bader_charge_without_and_with_the_hole_e": [-1.56, -0.96], "correction_for_the_hole's_images_already_included_eV": 2.7}}], "agreement_of_the_functionals": {"shifts_whose_sign_they_agree_on": 3, "shifts_whose_sign_they_disagree_on": 0, "their_mean_span": "0.06 eV, or 4% of the shifts' mean size"}, "clean_face's_top_atoms'_binding_energies_in_r²SCAN_eV": ["O bonded to H and Si, 1.0 Å deep: 537.09", "O bonded to H and Si, 0.4 Å deep: 537.96", "O bonded to 2 Si, 2.8 Å deep: 536.64"], "structure": {"about": "In Å, with z along the outward normal. The atoms with lines are numbered, and the rest of the species and the slab's nearest atoms follow.", "cell_ang": [[10.922, 0.0, 0.0], [0.068, 10.791, 0.0], [0.0, 0.0, 25.0]], "atoms": ["Al1 0.00 0.00 0.00", "C2 1.50 1.29 -0.05", "O3 0.44 -0.93 -1.67", "C -1.81 0.79 -0.22", "H -1.90 1.37 -1.14", "H -2.05 1.46 0.62", "H -2.59 0.03 -0.25", "H 1.40 1.81 -1.01", "H 2.44 0.73 -0.02", "H 1.53 2.03 0.76", "C 0.15 -1.51 1.26", "H -0.10 -1.21 2.28", "H -0.54 -2.33 1.01", "H 1.16 -1.93 1.30", "H 0.96 -1.75 -1.44", "Si -0.37 -1.12 -3.13", "H 3.10 2.32 -0.83", "H -1.06 3.27 -0.18", "H -4.39 1.74 -1.50", "H 1.08 -3.88 -0.43", "N 0.09 -2.74 -3.57", "H 0.31 4.18 -0.23", "O -0.06 2.68 -3.08", "O 3.95 2.73 -1.08", "N -2.01 -0.98 -2.89", "H -2.58 -1.67 -2.41", "N 1.54 -3.57 -1.27", "H -6.85 0.00 -2.31", "N -0.09 0.18 -4.32", "N -2.42 1.55 -4.04", "N -0.59 4.02 -0.67", "Si -3.41 2.79 -3.38", "H -4.52 -2.20 -1.03", "N -4.63 2.34 -2.28", "Si -0.66 4.03 -2.36", "O -6.27 -0.66 -1.91", "H 2.55 -3.55 -1.14", "N -2.29 4.08 -2.91"]}, "run_times": ["the ground state of a slab in VASP, in PBEsol and then r²SCAN and then HSE06, with its answer to a field (128 atoms): 1,118 s on 16 vCPUs (AMD EPYC).", "a core hole of a slab in VASP, in PBEsol and then r²SCAN and then HSE06, 3 runs (128 atoms): 406 to 474 s each on 16 vCPUs (Intel Xeon)."]}